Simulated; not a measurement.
{"formula": "CaPdP2O7", "space_group": "Imma", "property": "point defect", "of": {"defect": "Co on Pd's site"}, "method": {"name": "HSE06 supercell at one k-point, with the atoms held where r²SCAN left them after a search in PBEsol, and corrected for its size", "program": "VASP 6.6.1, with our DFT code for the band gap and the permittivities, and pydefect 0.10.1 for the correction", "known_error": "Twelve levels of V to Ni in five semiconductors, none an oxide or halide, lay 0.2 eV too near the valence band on average and up to 0.75."}, "notes": ["Charges from +3 to −1 were calculated, in a supercell of 110 atoms whose images lie 11.5 Å apart. There, at one mean-value k-point, away from Γ, VASP relaxed 23 defect structures with PBEsol, and then, with r²SCAN, the best at each charge that the defect held. A relaxation stops, often at its first step in the second functional, once it is predicted to gain under 4 meV more in the first or 8 meV in the second, and that gain is counted. One that runs out of steps may have up to 50 meV left. The size correction (after Kumagai and Oba) uses a static permittivity of 6.6 to 15.7 by axis."], "caution": "Some of these results are doubtful; see the notes after them.", "structure": {"cell": {"a": 5.873, "b": 12.963, "c": 7.26}, "sites": [["Ca", "4a", 0, 0, 0], ["Pd", "4c", 0.25, 0.25, 0.25], ["P", "8h", 0, 0.1398, 0.5616], ["O", "4e", 0, 0.25, 0.6632], ["O", "8h", 0, 0.0574, 0.7031], ["O", "16j", 0.2192, 0.1374, 0.4434]], "relaxed_in": "r²SCAN", "starting_structure": "a calculated one from the Materials Cloud three-dimensional crystals database, as copied in the data set Massive Atomic Diversity"}, "values": {"stable_charges": null, "transition_levels": null}, "ground_state": {"method": "r²SCAN", "program": "our DFT code", "energy_above_hull_meV_per_atom": 0, "magnetic_order": "none"}, "notes_on_the_results": {"notes": ["VASP then ran HSE06 on three of the defect's structures and on the perfect cell, with the atoms held. Those are the states that were stable in r²SCAN or might become so, with any other spin that lay lowest in PBEsol but that neither of the two could hold, and the hybrid hasn't tested any other charge. The valence-band top is the perfect cell's highest level, moved by r²SCAN's step from its k-point to the true top, and the gap of 2.4 eV is HSE06's by our DFT code.", "Its levels in HSE06 aren't settled, since not every run finished soundly.", "Counting from the valence-band top, the study from r²SCAN's energies, in the same gap, has no level in the gap.", "These further numbers aren't settled. HSE06 has only a state at a charge of 0, and so no level.", "The remaining notes are on the crystal's structure and ground state.", "In our tests on compounds of Rh, Ir, Pd, Pt or Au with oxygen or a halogen, so narrow a gap in r²SCAN was typically 45 to 65% narrower than HSE06's, which may itself be too wide."]}, "run_times": {"this_property": ["Our DFT code, r²SCAN single point (22 atoms, 32 k-points): 9 s on 4 vCPUs (AMD EPYC).", "Our DFT code, HSE06 single point with band energies (22 atoms, 75 k-points, bands at 2 k-points): 2.6 min on 16 vCPUs (AMD EPYC).", "Our DFT code, r²SCAN single point with band energies (22 atoms, 75 k-points, bands at 4 k-points): 14 s on 4 vCPUs (AMD EPYC).", "Our DFT code, r²SCAN DFPT Γ-point phonons, permittivity and Born charges with their ground state (22 atoms, 135 k-points, further k-points of its own for the field's response): 3.1 min on 16 vCPUs (AMD EPYC).", "pydefect, finite-size charge corrections, 23 runs: 2 to 4 s each on 4 vCPUs, summing to 59 s.", "Its runs, timed or not, include those on the perfect crystal, and the semilocal search for the defect's structures."]}}